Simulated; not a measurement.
{"formula": "Y4GaSe3", "space_group": "Cmmm", "property": "plasma frequency and Fermi velocity", "method": {"name": "r²SCAN", "program": "The DFT code and BoltzTraP2 26.3.1", "known_error": "In our tests on 28 metals, its plasma frequencies missed the measured ones by 13% in the median and were mostly too high, most of all in the magnets Fe and FeSn, at 1.7 and 2.6 times the measured."}, "notes": ["BoltzTraP2 interpolated the bands from 448 irreducible k-points. The sums over the Fermi surface are at 300 K, without spin–orbit coupling. The plasma frequency is Drude's, unscreened. All electrons are taken to have one mean free path λ, which isn't calculated. Correlations that make electrons heavier are left out."], "caution": "The crystal's structure or ground state is in some doubt; see the notes after the results.", "values": {"plasma_frequency_eV": 3.66, "rms_fermi_velocity_1e5_m_per_s": 5.98, "resistivity_times_mean_free_path_1e-16_ohm_m2": 23.2, "lowest_plasma_frequency_eV": 3.47, "highest_plasma_frequency_eV": 3.84, "resistivity_times_mean_free_path_along_best_axis_1e-16_ohm_m2": 21.3, "resistivity_times_mean_free_path_along_worst_axis_1e-16_ohm_m2": 24.7}, "structure": {"cell": {"a": 8.304, "b": 11.665, "c": 4.065}, "sites": [["Y", "4g", 0.2587, 0, 0], ["Y", "4j", 0, 0.2582, 0.5], ["Ga", "2c", 0.5, 0, 0.5], ["Se", "2d", 0, 0, 0.5], ["Se", "4e", 0.25, 0.25, 0]], "relaxed_in": "r²SCAN", "starting_structure": "a calculated one from the Alexandria database"}, "ground_state": {"method": "r²SCAN", "program": "dft", "energy_above_hull_meV_per_atom": 16, "magnetic_order": "none"}, "notes_on_the_results": {"notes": ["The plasma frequency is 3.84 eV along b, 3.68 along c and 3.47 along a, with a root mean square of 3.66. On their own k-mesh, these sums have 0.35 states per eV and atom at the Fermi level.", "The resistivity times λ is 21.3 × 10⁻¹⁶ Ω m² along c, 24.0 along b and 24.7 along a, with a harmonic mean of 23.2.", "The remaining notes are on the crystal's structure and ground state.", "Another structure of this formula, one from Alexandria in space group Pm-3m, lies 12 meV per atom below the crystal."]}, "run_times": {"this_property": ["r²SCAN single point with band energies (8 atoms, 240 k-points, bands at 74 k-points): 20 s on 4 vCPUs (AMD EPYC).", "r²SCAN single point with band energies, 4 runs (8 atoms, 240 k-points): from 9 s (bands at 185 k-points) to 19 s (bands at 320 k-points) on 16 vCPUs (AMD EPYC), summing to 56 s.", "BoltzTraP2, band interpolation and Boltzmann transport, 3 runs (8 atoms, 4 bands): from 4 s (74 irreducible k-points) to 5 s (185 irreducible k-points) on 4 vCPUs (AMD EPYC), summing to 13 s.", "Together these used 17 vCPU-minutes."]}}